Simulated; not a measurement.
{"formula": "TaMn2Ni9", "space_group": "P4/mmm", "property": "magnetic moments under pressure", "method": {"name": "r²SCAN, from cells of slightly less and more volume with the shape and atoms relaxed, at 0 K", "program": "dft", "known_error": "In our tests of r²SCAN on three strongly magnetic metals, the net moment's fall with pressure was within 12% of the measured one in two of them, but three times too small in YFe₂, and in 29 crystals whose d ln m/d ln V was 1 or more, another meta-GGA found no magnetic order in half, and typically differed by a factor of two in the rest."}, "notes": ["The values leave out spin–orbit coupling.", "The remaining notes are on the crystal's structure and ground state.", "r²SCAN can give a metal moments that are too large, or that the real one lacks, and can choose the wrong order."], "caution": "The crystal's structure or ground state is in some doubt; see the notes after the results.", "structure": {"cell": {"a": 3.587, "c": 10.727}, "sites": [["Ta", "1a", 0, 0, 0], ["Mn", "2g", 0, 0, 0.3386], ["Ni", "1c", 0.5, 0.5, 0], ["Ni", "2e", 0, 0.5, 0.5], ["Ni", "2h", 0.5, 0.5, 0.3337], ["Ni", "4i", 0, 0.5, 0.1696]], "relaxed_in": "r²SCAN", "starting_structure": "a calculated one from the Alexandria database"}, "values": {"log_moment_slope_with_log_volume": 0.6, "hydrostatic_bulk_modulus_GPa": 201}, "ground_state": {"method": "r²SCAN", "program": "dft", "energy_above_hull_meV_per_atom": 11, "magnetic_order": "ferromagnetic", "kind_of_order_is_decided_in_this_method": false}, "notes_on_the_results": {"notes": ["With 2% less and more volume (steps of 0.02 in ln V), and the shape and atoms relaxed, in the same magnetic order, the pressure changes by +4.22 and −3.84 GPa, which is a bulk modulus of 201 GPa. Each 1% of volume changes a by 0.33% and c by 0.34%.", "The integral of the spin density's size, which is 1.10 μB per atom, changes by −1.24% when squeezed and by +1.16% when stretched, so d ln m/d ln V is 0.60. The net moment changes by −0.103 and +0.092 μB per formula unit.", "The remaining notes are on the crystal's structure and ground state.", "The magnetic order is undecided, since the lowest states are too close to rank with confidence."]}, "run_times": {"this_property": ["r²SCAN relaxation in a fixed cell, 5 runs (12 atoms, 600 k-points, spin-polarised): from 17 s (3 steps) to 35 s (2 steps) on 16 vCPUs, summing to 2.0 min."]}}